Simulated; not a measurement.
{"material": "P6₃/mcm Ta₅N₆(0001) on C2/c Pd₅B₂(201)", "family": "joints between two conductors", "design": {"substrate": "Pd5B2", "film": "Ta5N6", "fit": 1}, "method": "One abrupt interface between two stoichiometric slabs in vacuum, at 0 K, with the film strained to the substrate. Indices are on the axes of each space group's standard setting. Each crystal was relaxed beforehand in r²SCAN+rVV10 in VASP. The learned potential PET-MAD ranked its faces and endings, and with D3 chose the arrangement, and but for magnetic metals and some other magnets set the film's thinning and inner displacements and each slab's far face, which DFT holds as they are. r²SCAN+rVV10 in our DFT code (PAW, 480 eV, dipole correction) relaxed up to 6 Å on each side of the interface, and the same atoms of each slab alone, for up to three pairs of endings. The values are those of the pair with the highest work of separation less the cost of its two cuts, which is the potential's less what the bare slabs gain in DFT.", "check_against_measurements": {"summary": "The works were compared with published values for 30 pairs. The 6 pairs of solid elements, whose values rest on estimated surface energies, were 0.27 J/m² off (root mean square), but the 24 of a metal on a carbide, nitride or boride, mostly measured as liquid drops and then raised by 28% (the median by which the solid metals' calculated surface energies exceed their liquids' measured surface tensions), were 1.3 J/m² too high on average, and their differences hardly beat predicting none (1.15 against 1.26 J/m²). The work functions of 41 faces, nearly all of elements, were 0.31 eV off, and 0.11 eV too low on average. Works between other compounds, and the distance, are unchecked. About a fifth of the library was added after this comparison: most of its magnets, ordered alloys and semimetals, every crystal of over 24 atoms, and those with Pr, Nd or a noble gas.", "properties": {"work of separation": {"bar": "missed, with an error in a change of 1.18 J/m², against a bar of 0.45 and 1.44 for predicting no change", "least_change_taken_as_resolved": "1.45 J/m²"}, "contact potential": {"bar": "missed, with an error in a change of 0.41 eV, against a bar of 0.30 and 0.82 for predicting no change", "least_change_taken_as_resolved": "0.45 eV"}}}, "warnings": ["Nothing tests how far the two crystals would react in time, or whether this interface could be grown. Other faces, endings or oxygen contents can give very different values."], "substrate": {"formula": "Pd5B2", "space_group": "C2/c", "lattice_lengths_A": [12.818, 4.963, 5.477], "face": "(201)", "cells_in_the_ending": 1, "outer_planes_before_relaxing": "Pd, Pd at 0.9 Å, Pd₃B at 1.4 Å, B at 1.6 Å", "on_the_relaxed_bare_face": "each element's outermost atom lies at a depth of 0.0 Å for Pd and 1.0 Å for B", "bare_work_function_eV": 4.69}, "film": {"formula": "Ta5N6", "space_group": "P6_3/mcm", "lattice_lengths_A": [5.175, 5.175, 10.404], "face": "(0001)", "cells_in_the_ending": 1, "outer_planes_before_relaxing": "Ta, N₃ at 1.3 Å, Ta₃ at 2.6 Å (the cut goes through a plane of Ta₂, and leaves it partly filled, with Ta)", "on_the_relaxed_bare_face": "each element's outermost atom lies at a depth of 0.0 Å for Ta and 0.9 Å for N", "note": "The lattice lengths are the unstrained crystal's, and the bare levels the strained film's.", "bare_work_function_eV": 3.98}, "fit": "4 cells of Ta₅N₆(0001) on 2 of Pd₅B₂(201), with [11-20] along [010], in 88.7 Å² and 216 atoms; the film is strained by −0.3% and −4.1% in the plane and +1.7% along its normal", "values": {"work_of_separation_J_per_m2": 3.24, "shortest_distance_across_A": 2.24, "contact_potential_eV": -0.71}, "standard_errors": {"work_of_separation_J_per_m2": 0.09, "contact_potential_eV": 0.1, "shortest_distance_across_A": 0.11}, "definitions": {"work_of_separation_J_per_m2": "The energy to part the interface into two relaxed slabs, with the film still strained.", "shortest_distance_across_A": "The shortest distance between an atom of the substrate and one of the film.", "contact_potential_eV": "The film's work function less the substrate's, on the bare faces that join.", "standard_errors": "Rough allowances for tied endings, a field in a slab, charge in r²SCAN's bands or a semimetal's gap on the k-mesh. They aren't statistical, and leave out the method's own error."}, "search": ["the learned potential PET-MAD, with D3's dispersion, relaxed 96 placings of 3 pairs of endings, and has a work of separation of 3.43 J/m² for this one", "Pd₅B₂ ends, before relaxing and in one cell of its face, in Pd, Pd at 0.9 Å, Pd₃B at 1.4 Å, B at 1.6 Å", "Ta₅N₆ ends, before relaxing and in one cell of its face, in Ta, N₃ at 1.3 Å, Ta₃ at 2.6 Å (the cut goes through a plane of Ta₂, and leaves it partly filled, with Ta)"], "other_endings": ["in the same DFT with Pd₅B₂ ending in Pd, Pd₃B at 0.5 Å, B at 0.8 Å, Pd at 1.1 Å, which ranks 0.09 J/m² behind: contact potential −0.90 eV and work of separation 3.06 J/m², with a bare work function of 4.88 eV for Pd₅B₂ and Ta–Pd nearest across (its joined cell's furthest atom, of B, moved 0.55 Å)", "in the same DFT with Pd₅B₂ ending in Pd₃B, B at 0.4 Å, Pd at 0.8 Å, Pd at 1.6 Å, which ranks 0.23 J/m² behind: contact potential −0.84 eV and work of separation 3.01 J/m², with a bare work function of 4.82 eV for Pd₅B₂ and Ta–B nearest across (its joined cell's furthest atom, of B, moved 0.68 Å)", "another pair of endings ties with the first, in this ranking or in the potential's alone, so its values could have come first"], "bonding": "shortest distance across 2.24 Å (N–Pd, the film's atom first); contacts within 1.17 times their covalent radii and 0.7 Å of both atoms' shortest: N–Pd 2.3 per nm² at 2.24–2.40 Å, Ta–Pd 13.5 per nm² at 2.51–3.30 Å, Ta–B 4.5 per nm² at 2.56–2.96 Å", "structure": {"cell_A": [[4.963, 0.0, 0.0], [0.0, 17.866, 0.0], [0.0, 0.0, 40.32]], "symbols": "B Pd Pd Pd B Pd Pd B Pd Pd Pd B Pd Pd B Pd Pd Pd B Pd Pd B Pd Pd Pd B Pd Pd B Pd Pd Pd B Pd Pd B Pd Pd Pd B Pd Pd B Pd Pd Pd B Pd Pd B Pd Pd Pd B Pd Pd B Pd Pd Pd B Pd Pd B Pd Pd Pd B Pd Pd B Pd Pd Pd B Pd Pd B Pd Pd Pd B Pd Pd Ta N N N Ta Ta Ta N N N Ta Ta N N N Ta Ta Ta N N N Ta Ta N N N Ta Ta Ta N N N Ta Ta N N N Ta Ta Ta N N N Ta Ta N N N Ta Ta Ta N N N Ta Ta N N N Ta Ta Ta N N N Ta Ta N N N Ta Ta Ta N N N Ta Ta N N N Ta Ta Ta N N N Ta Ta N N N Ta Ta Ta N N N Ta Ta N N N Ta Ta Ta N N N Ta Ta N N N Ta Ta Ta N N N Ta Ta N N N Ta Ta Ta N N N Ta", "substrate_atoms": 84, "positions_from_the_learned_potential_A": [[3.81, 9.07, 6.79], [2.03, 5.45, 6.56], [2.68, 1.71, 6.66], [4.4, 7.06, 6.54], [1.36, 3.56, 7.03], [1.9, 8.36, 6.96], [0.29, 1.93, 7.74], [0.98, 6.7, 7.97], [2.66, 3.62, 8.59], [4.67, 8.68, 8.64], [0.1, 4.84, 8.31], [3.43, 1.65, 8.77], [2.83, 6.49, 9.06], [4.55, 0.13, 9.9], [3.94, 4.97, 10.21], [2.18, 1.67, 10.48], [0.33, 6.68, 10.41], [4.68, 2.97, 10.41], [3.94, 8.58, 10.73], [2.04, 4.53, 11.06], [2.93, 7.07, 11.84], [1.03, 2.96, 12.13], [0.35, 8.62, 12.36], [4.62, 4.76, 12.36], [0.33, 1.0, 12.41], [0.98, 6.58, 12.55], [2.94, 2.58, 13.02], [2.04, 5.18, 13.87], [4.02, 1.05, 14.16], [4.53, 6.67, 14.19], [0.36, 2.91, 14.31], [2.11, 7.97, 14.41], [4.02, 4.69, 14.51], [2.1, 0.72, 14.97], [3.03, 3.41, 15.89], [3.3, 8.26, 16.25], [0.44, 4.78, 16.28], [4.67, 1.02, 16.34], [2.86, 6.22, 16.52], [1.04, 2.73, 16.33], [0.33, 7.56, 16.52], [2.14, 1.59, 17.63], [1.33, 0.14, 6.79], [4.52, 14.39, 6.56], [0.2, 10.64, 6.66], [1.92, 15.99, 6.54], [3.84, 12.49, 7.03], [4.38, 17.29, 6.96], [2.77, 10.86, 7.74], [3.46, 15.64, 7.97], [0.18, 12.55, 8.59], [2.19, 17.61, 8.64], [2.58, 13.77, 8.31], [0.95, 10.58, 8.77], [0.35, 15.42, 9.06], [2.07, 9.07, 9.9], [1.45, 13.9, 10.21], [4.66, 10.61, 10.48], [2.82, 15.61, 10.41], [2.2, 11.9, 10.41], [1.46, 17.51, 10.73], [4.52, 13.47, 11.06], [0.46, 15.99, 11.84], [3.44, 11.93, 12.17], [2.83, 17.55, 12.39], [2.11, 13.72, 12.38], [2.79, 9.93, 12.44], [3.47, 15.51, 12.54], [0.39, 11.52, 12.99], [4.52, 14.08, 13.86], [1.38, 9.94, 14.08], [2.19, 15.6, 14.27], [2.72, 11.88, 14.33], [4.75, 16.94, 14.35], [1.45, 13.69, 14.69], [4.4, 9.66, 14.87], [0.47, 12.25, 15.96], [1.05, 17.04, 16.07], [3.04, 13.66, 16.33], [1.96, 9.97, 16.27], [0.59, 15.04, 16.47], [3.47, 11.49, 16.29], [3.19, 16.5, 16.57], [4.38, 9.98, 17.57], [4.23, 3.57, 33.78], [2.6, 3.57, 32.84], [0.08, 2.14, 32.84], [0.06, 5.02, 32.84], [3.38, 2.04, 31.48], [3.36, 5.09, 31.48], [0.95, 3.59, 31.46], [0.07, 5.06, 30.13], [2.58, 3.57, 30.14], [0.08, 2.1, 30.14], [1.75, 2.08, 28.85], [4.23, 3.57, 28.84], [0.96, 0.6, 27.54], [3.41, 2.11, 27.53], [0.93, 3.55, 27.53], [2.57, 3.61, 26.18], [0.15, 5.06, 26.18], [0.09, 2.05, 26.18], [3.41, 2.11, 24.83], [0.93, 3.56, 24.83], [0.96, 0.59, 24.83], [4.23, 3.59, 23.51], [1.75, 2.09, 23.51], [2.58, 3.57, 22.24], [0.08, 2.11, 22.25], [0.08, 5.06, 22.24], [3.38, 2.04, 20.9], [3.38, 5.08, 20.86], [0.95, 3.59, 20.88], [0.07, 4.98, 19.53], [2.62, 3.55, 19.54], [0.07, 2.13, 19.56], [4.24, 3.51, 18.45], [1.75, 16.97, 33.78], [0.12, 16.96, 32.84], [2.56, 15.54, 32.84], [2.54, 0.55, 32.84], [0.9, 15.44, 31.48], [0.88, 0.63, 31.48], [3.43, 16.99, 31.46], [2.56, 0.59, 30.13], [0.1, 16.96, 30.14], [2.56, 15.5, 30.14], [4.23, 15.48, 28.85], [1.75, 16.97, 28.84], [3.44, 14.0, 27.54], [0.93, 15.5, 27.53], [3.41, 16.95, 27.53], [0.09, 17.0, 26.18], [2.63, 0.6, 26.18], [2.57, 15.45, 26.18], [0.93, 15.5, 24.83], [3.41, 16.95, 24.83], [3.44, 13.99, 24.83], [1.74, 16.98, 23.53], [4.23, 15.48, 23.53], [0.07, 16.98, 22.28], [2.55, 15.49, 22.28], [2.54, 0.6, 22.27], [0.88, 15.44, 20.95], [0.85, 0.62, 20.92], [3.4, 16.99, 20.93], [2.5, 0.52, 19.57], [0.06, 16.94, 19.62], [2.52, 15.52, 19.62], [1.65, 16.89, 18.54], [4.23, 12.5, 33.78], [2.6, 12.5, 32.84], [0.08, 11.07, 32.84], [0.06, 13.95, 32.84], [3.38, 10.97, 31.48], [3.36, 14.03, 31.48], [0.95, 12.52, 31.46], [0.07, 13.99, 30.13], [2.58, 12.5, 30.14], [0.08, 11.03, 30.14], [1.75, 11.01, 28.85], [4.23, 12.51, 28.84], [0.96, 9.53, 27.54], [3.41, 11.04, 27.53], [0.93, 12.49, 27.53], [2.57, 12.54, 26.18], [0.15, 14.0, 26.18], [0.09, 10.99, 26.18], [3.41, 11.04, 24.83], [0.93, 12.49, 24.83], [0.96, 9.53, 24.83], [4.23, 12.5, 23.52], [1.75, 11.01, 23.51], [2.57, 12.5, 22.26], [0.09, 11.03, 22.24], [0.07, 13.98, 22.28], [3.4, 10.99, 20.89], [3.35, 14.03, 20.93], [0.95, 12.53, 20.9], [0.06, 13.98, 19.6], [2.6, 12.53, 19.57], [0.06, 11.08, 19.52], [4.2, 12.6, 18.5], [1.75, 8.04, 33.78], [0.12, 8.03, 32.84], [2.56, 6.6, 32.84], [2.54, 9.48, 32.84], [0.9, 6.5, 31.48], [0.88, 9.56, 31.48], [3.43, 8.05, 31.46], [2.56, 9.52, 30.13], [0.1, 8.03, 30.14], [2.56, 6.56, 30.14], [4.23, 6.55, 28.85], [1.75, 8.04, 28.84], [3.44, 5.06, 27.54], [0.93, 6.57, 27.53], [3.41, 8.02, 27.53], [0.09, 8.07, 26.18], [2.63, 9.53, 26.18], [2.57, 6.52, 26.18], [0.93, 6.57, 24.83], [3.41, 8.02, 24.83], [3.44, 5.06, 24.83], [1.76, 8.04, 23.51], [4.24, 6.54, 23.5], [0.12, 8.03, 22.24], [2.57, 6.56, 22.23], [2.57, 9.53, 22.26], [0.92, 6.5, 20.86], [0.9, 9.56, 20.89], [3.46, 8.06, 20.91], [2.59, 9.5, 19.59], [0.18, 8.05, 19.56], [2.6, 6.6, 19.55], [1.84, 8.06, 18.49]], "relaxed_positions_A": [[3.81, 9.07, 6.79], [2.03, 5.45, 6.56], [2.68, 1.71, 6.66], [4.4, 7.06, 6.54], [1.36, 3.56, 7.03], [1.9, 8.36, 6.96], [0.29, 1.93, 7.74], [0.98, 6.7, 7.97], [2.66, 3.62, 8.59], [4.67, 8.68, 8.64], [0.1, 4.84, 8.31], [3.43, 1.65, 8.77], [2.83, 6.49, 9.06], [4.55, 0.13, 9.9], [3.94, 4.97, 10.21], [2.18, 1.67, 10.48], [0.33, 6.68, 10.41], [4.68, 2.97, 10.41], [3.94, 8.58, 10.73], [2.04, 4.53, 11.06], [2.94, 7.07, 11.84], [1.03, 2.97, 12.13], [0.4, 8.63, 12.33], [4.62, 4.77, 12.37], [0.36, 0.99, 12.42], [0.99, 6.57, 12.54], [2.95, 2.58, 12.98], [2.06, 5.19, 13.88], [4.01, 1.06, 14.14], [4.55, 6.69, 14.16], [0.37, 2.92, 14.31], [2.13, 7.98, 14.42], [4.05, 4.73, 14.54], [2.1, 0.74, 14.96], [3.05, 3.4, 15.87], [3.35, 8.29, 16.27], [0.48, 4.76, 16.29], [4.67, 1.03, 16.33], [2.91, 6.25, 16.51], [1.1, 2.67, 16.3], [0.39, 7.54, 16.5], [2.16, 1.58, 17.65], [1.33, 0.14, 6.79], [4.52, 14.39, 6.56], [0.2, 10.64, 6.66], [1.92, 15.99, 6.54], [3.84, 12.49, 7.03], [4.38, 17.29, 6.96], [2.77, 10.86, 7.74], [3.46, 15.64, 7.97], [0.18, 12.55, 8.59], [2.19, 17.61, 8.64], [2.58, 13.77, 8.31], [0.95, 10.58, 8.77], [0.35, 15.42, 9.06], [2.07, 9.07, 9.9], [1.45, 13.9, 10.21], [4.66, 10.61, 10.48], [2.82, 15.61, 10.41], [2.2, 11.9, 10.41], [1.46, 17.51, 10.73], [4.52, 13.47, 11.06], [0.47, 15.99, 11.85], [3.45, 11.93, 12.15], [2.86, 17.56, 12.36], [2.12, 13.73, 12.39], [2.84, 9.92, 12.45], [3.48, 15.51, 12.53], [0.41, 11.51, 12.96], [4.53, 14.09, 13.87], [1.4, 9.94, 14.05], [2.19, 15.63, 14.27], [2.74, 11.88, 14.32], [4.74, 16.96, 14.35], [1.48, 13.7, 14.65], [4.42, 9.65, 14.85], [0.48, 12.25, 15.93], [1.07, 17.04, 16.04], [3.05, 13.65, 16.32], [1.96, 9.98, 16.26], [0.59, 15.06, 16.46], [3.51, 11.46, 16.27], [3.2, 16.52, 16.57], [4.38, 9.93, 17.55], [4.22, 3.55, 33.75], [2.59, 3.55, 32.8], [0.06, 2.12, 32.81], [0.05, 5.0, 32.81], [3.37, 2.02, 31.44], [3.34, 5.08, 31.44], [0.94, 3.57, 31.43], [0.06, 5.04, 30.09], [2.57, 3.55, 30.1], [0.06, 2.08, 30.1], [1.74, 2.06, 28.81], [4.22, 3.56, 28.81], [0.94, 0.58, 27.5], [3.4, 2.09, 27.5], [0.92, 3.54, 27.49], [2.56, 3.59, 26.15], [0.14, 5.05, 26.15], [0.08, 2.04, 26.14], [3.4, 2.09, 24.8], [0.92, 3.54, 24.8], [0.94, 0.58, 24.79], [4.22, 3.58, 23.48], [1.74, 2.05, 23.51], [2.57, 3.55, 22.27], [0.07, 2.09, 22.27], [0.08, 5.04, 22.26], [3.37, 2.02, 20.9], [3.36, 5.08, 20.89], [0.95, 3.57, 20.9], [0.05, 4.98, 19.57], [2.62, 3.54, 19.58], [0.06, 2.13, 19.59], [4.23, 3.52, 18.46], [1.74, 16.95, 33.75], [0.11, 16.95, 32.8], [2.55, 15.52, 32.81], [2.53, 0.53, 32.81], [0.89, 15.42, 31.44], [0.86, 0.61, 31.44], [3.42, 16.97, 31.43], [2.54, 0.57, 30.09], [0.08, 16.95, 30.1], [2.55, 15.48, 30.1], [4.22, 15.46, 28.81], [1.74, 16.95, 28.81], [3.43, 13.98, 27.5], [0.92, 15.49, 27.5], [3.4, 16.93, 27.49], [0.08, 16.99, 26.15], [2.62, 0.58, 26.15], [2.56, 15.43, 26.14], [0.92, 15.49, 24.8], [3.4, 16.94, 24.8], [3.43, 13.98, 24.79], [1.74, 16.98, 23.49], [4.22, 15.45, 23.53], [0.06, 16.95, 22.3], [2.54, 15.48, 22.31], [2.55, 0.58, 22.27], [0.87, 15.41, 20.95], [0.84, 0.6, 20.92], [3.4, 16.97, 20.93], [2.48, 0.5, 19.58], [0.06, 16.92, 19.63], [2.52, 15.51, 19.64], [1.65, 16.85, 18.52], [4.22, 12.49, 33.75], [2.59, 12.48, 32.8], [0.06, 11.05, 32.81], [0.05, 13.93, 32.81], [3.37, 10.95, 31.44], [3.34, 14.01, 31.44], [0.94, 12.5, 31.43], [0.06, 13.97, 30.09], [2.57, 12.48, 30.1], [0.06, 11.01, 30.1], [1.74, 10.99, 28.81], [4.22, 12.49, 28.81], [0.94, 9.51, 27.5], [3.4, 11.02, 27.5], [0.92, 12.47, 27.49], [2.56, 12.52, 26.15], [0.14, 13.98, 26.15], [0.08, 10.97, 26.14], [3.4, 11.02, 24.8], [0.92, 12.47, 24.8], [0.94, 9.51, 24.79], [4.23, 12.5, 23.49], [1.74, 10.98, 23.51], [2.56, 12.48, 22.29], [0.07, 11.02, 22.27], [0.07, 13.96, 22.29], [3.38, 10.97, 20.91], [3.33, 14.01, 20.94], [0.94, 12.51, 20.91], [0.04, 13.96, 19.61], [2.59, 12.5, 19.6], [0.05, 11.08, 19.56], [4.18, 12.58, 18.51], [1.74, 8.02, 33.75], [0.11, 8.01, 32.8], [2.55, 6.58, 32.81], [2.53, 9.47, 32.81], [0.89, 6.49, 31.44], [0.86, 9.54, 31.44], [3.42, 8.04, 31.43], [2.54, 9.5, 30.09], [0.08, 8.01, 30.1], [2.55, 6.55, 30.1], [4.22, 6.53, 28.81], [1.74, 8.02, 28.81], [3.43, 5.04, 27.5], [0.92, 6.55, 27.5], [3.4, 8.0, 27.49], [0.08, 8.05, 26.15], [2.62, 9.51, 26.15], [2.56, 6.5, 26.14], [0.92, 6.55, 24.8], [3.4, 8.0, 24.8], [3.43, 5.04, 24.79], [1.75, 8.04, 23.48], [4.23, 6.51, 23.51], [0.1, 8.01, 22.28], [2.56, 6.55, 22.27], [2.57, 9.51, 22.28], [0.9, 6.48, 20.88], [0.88, 9.55, 20.91], [3.45, 8.04, 20.93], [2.56, 9.48, 19.62], [0.17, 8.03, 19.6], [2.58, 6.59, 19.59], [1.82, 8.04, 18.51]], "largest_force_eV_per_A": 0.048}, "run_times": ["structure search with the learned potential PET-MAD and D3 (216 atoms): 886 s on 16 vCPUs (AMD EPYC).", "r²SCAN+rVV10 relaxation of a slab in our DFT code, 7 runs (84 to 216 atoms): 158 to 1,723 s each on 16 vCPUs (AMD EPYC).", "r²SCAN+rVV10 single point of a slab in our DFT code, 3 runs (216 atoms): 355 to 542 s each on 60 vCPUs (Intel Xeon).", "r²SCAN+rVV10 single point of a slab in our DFT code, 4 runs (84 to 132 atoms): 94 to 440 s each on 16 vCPUs (AMD EPYC, Intel Xeon)."]}